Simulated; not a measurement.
{"formula": "CrV2Te3Se", "space_group": "Cm", "property": "Bader charges", "method": {"name": "r²SCAN, with Bader's analysis of the density", "program": "our DFT code", "known_error": "In our tests on over 100 crystals, our DFT code's and VASP's mean charges of an element differed by 0.01 e in the median, and by about 0.3 e at most, in perchlorates, where our DFT code's match a calculation with all the electrons."}, "notes": ["Sites are numbered by element in the order of the structure's list, and are given only where an element's atoms differ by 0.05 e or more.", "A Bader charge is not an oxidation state: in a salt it's usually smaller, and in an alloy it also counts how the atoms share the space.", "Our own script averages the atoms' charges, and gives any maximum of the density on a bond between two like atoms of a non-metal or metalloid to those atoms.", "Electrons between the atoms, as in an electride, count as an atom's unless the density has a maximum there.", "The values leave out spin–orbit coupling.", "The remaining notes are on the crystal's structure and ground state.", "Without a U, r²SCAN can turn an insulating sulfide or selenide with moments into a metal, as r²SCAN did GaV₄S₈ in our tests, though most such metals had no gap in HSE06 either.", "r²SCAN can give a metal moments that are too large, or that the real one lacks, and can choose the wrong order."], "values": {"mean_charges_e": {"Cr": 1.02, "V": 1.18, "Te": -0.78, "Se": -1.06}, "charges_of_unlike_sites_e": {"Te1": -0.75, "Te2": -0.73, "Te3": -0.84}, "mean_basin_volumes_Å3": {"Cr": 12.2, "V": 12.1, "Te": 33.5, "Se": 27.6}}, "structure": {"cell": {"a": 13.878, "b": 3.883, "c": 6.907, "beta": 117.93}, "sites": [["Cr", "2a", 0, 0, 0], ["V", "2a", 0.2766, 0, 0.2682], ["V", "2a", 0.5154, 0, 0.5316], ["Te", "2a", 0.1387, 0, 0.8185], ["Te", "2a", 0.3776, 0, 0.7229], ["Te", "2a", 0.6335, 0, 0.2969], ["Se", "2a", 0.8981, 0, 0.2459]], "relaxed_in": "r²SCAN", "starting_structure": "a calculated one, made by putting other elements into a structure from the Materials Project or the Crystallography Open Database and relaxing it with the learned potential PET-OMat"}, "ground_state": {"method": "r²SCAN", "program": "our DFT code", "energy_above_hull_meV_per_atom": 38, "magnetic_order": "ferromagnetic"}, "run_times": {"this_property": ["Our DFT code, r²SCAN single point with Bader charges (7 atoms, 640 k-points, spin-polarised): 79 s on 16 vCPUs (AMD EPYC)."]}}